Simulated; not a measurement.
{"formula": "GaS", "space_group": "P6_3/mmc", "property": "point defect", "of": {"defect": "O on S's site"}, "method": {"name": "HSE06 supercell at one k-point, with the atoms held where r²SCAN+rVV10 left them after a search in PBEsol, and corrected for its size", "program": "VASP 6.6.1, with our DFT code for the band gap and the permittivities, and pydefect 0.10.1 for the correction", "known_error": "This sort of defect wasn't checked systematically, but donors' levels deeper than 0.1 eV were 0.3 eV from measured ones on average, and anion vacancies' 0.5 eV."}, "notes": ["Charges from +2 to −2 were calculated, in a supercell of 56 atoms whose images lie 9.5 Å apart. There, at one mean-value k-point, away from Γ, VASP relaxed 14 defect structures with PBEsol, and then, with r²SCAN+rVV10, the best at each charge that the defect held. A relaxation stops, often at its first step in the second functional, once it is predicted to gain under 4 meV more in the first or 8 meV in the second, and that gain is counted. One that runs out of steps may have up to 50 meV left. The size correction (after Kumagai and Oba) uses a static permittivity of 5.4 to 9.5 by axis.", "An electron that might trap itself beside it wasn't sought.", "The remaining notes are on the crystal's structure and ground state.", "The gap in r²SCAN+rVV10 is typically 20 to 30% too narrow, by our tests."], "caution": "Some of these results are doubtful; see the notes after them.", "values": {"stable_charges": null, "transition_levels": null}, "structure": {"cell": {"a": 3.581, "c": 15.507}, "sites": [["Ga", "4e", 0, 0, 0.1714], ["S", "4f", "1/3", "2/3", 0.1024]], "relaxed_in": "r²SCAN+rVV10", "starting_structure": "a calculated one from the Materials Project"}, "ground_state": {"method": "r²SCAN+rVV10", "program": "our DFT code", "energy_above_hull_meV_per_atom": 0, "magnetic_order": "none"}, "notes_on_the_results": {"notes": ["VASP then ran HSE06 on three of the defect's structures and on the perfect cell, with the atoms held. Those are the states that were stable in r²SCAN or might become so, and the hybrid hasn't tested any other charge. The valence-band top is the perfect cell's highest level, moved by r²SCAN's step from its k-point to the true top, and the gap of 2.4 eV is HSE06's by our DFT code.", "Its levels in HSE06 aren't settled, since not every run finished soundly.", "Counting from the valence-band top, the study from r²SCAN+rVV10's energies, in the same gap, has no level in the gap.", "These further numbers aren't settled. By HSE06's own states, at 0 and −2, the charge is 0 throughout the gap."]}, "run_times": {"this_property": ["Our DFT code, r²SCAN single point, 2 runs (8 atoms): 4 s (98 k-points) and 6 s (363 k-points) on 4 vCPUs (Intel Xeon 6975P-C).", "Our DFT code, r²SCAN single point with band energies, 5 runs (8 atoms): from 4 s (98 k-points, bands at 17 k-points) to 8 s (98 k-points, bands at 15 k-points) on 4 vCPUs, summing to 27 s.", "Our DFT code, HSE06 single point with band energies, 2 runs (8 atoms, 98 k-points): 15 s (bands at 1 k-point) and 34 s (bands at 2 k-points) on 16 vCPUs.", "Our DFT code, r²SCAN DFPT Γ-point phonons, permittivity and Born charges with their ground state (8 atoms, 128 k-points, 128-point k-mesh for the density and further k-points of its own for the field's response): 15 s on 16 vCPUs (AMD EPYC).", "pydefect, finite-size charge corrections, 16 runs: 2 to 3 s each on 4 vCPUs, summing to 33 s.", "Its runs, timed or not, include those on the perfect crystal, and the semilocal search for the defect's structures."]}}